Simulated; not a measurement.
{"formula": "BaCa2Mg", "space_group": "P4mm", "property": "relaxed structure and formation energy", "method": {"name": "r²SCAN", "program": "dft", "known_error": "On alloys and other crystals with few anions or none in our tests, it missed measured formation enthalpies by 0.05 eV per atom and volumes by 1.5% on average. Its competing phases and elements may have used any of our builds. Put on one zero, their energies agreed within 0.13 meV per atom in nine of ten, but about one magnetic run in fifty ended in another state."}, "notes": ["A learned potential took the relaxation's first steps, and DFT finished it. No distortion of lower symmetry was looked for, except any that an order of spins or orbitals brings, so the crystal may be unstable against one.", "The hull is built from a list of measured and predicted phases of these elements, in the same method. Most of those were relaxed by a learned potential and then loosely by DFT, which in a few left the potential's cell as it was.", "The states at the Fermi level are averaged over about 0.1 eV.", "A label such as Ca1 counts that element's sites, in the structure's order.", "The formation energy is relative to bcc Ba, fcc Ca and hcp Mg.", "Our list of phases has no other structure of this formula, so none was compared."], "structure": {"cell": {"a": 4.251, "c": 9.398}, "sites": [["Ba", "1a", 0, 0, 0], ["Ca", "1a", 0, 0, 0.4225], ["Ca", "1b", 0.5, 0.5, 0.676], ["Mg", "1b", 0.5, 0.5, 0.248]], "relaxed_in": "r²SCAN", "before_relaxation": {"source": "a calculated one from the Alexandria database", "space_group": "P4mm", "cell": {"a": 4.293, "c": 9.001}, "sites": [["Ba", "1a", 0, 0, 0], ["Ca", "1a", 0, 0, 0.4329], ["Ca", "1b", 0.5, 0.5, 0.6828], ["Mg", "1b", 0.5, 0.5, 0.2507]]}}, "values": {"formation_energy_eV_per_atom": -0.018, "energy_above_hull_meV_per_atom": 31, "cohesive_energy_eV_per_atom": 2.0, "band_gap_eV": 0.0, "states_at_fermi_level_per_eV_per_atom": 0.92, "unenhanced_sommerfeld_coefficient_mJ_per_K2_per_mol_of_atoms": 2.17, "density_g_per_cm3": 2.36, "volume_Å3_per_atom": 42.47, "magnetic_order": "none", "dimensions_of_bonding": 3, "is_polar": true, "nearest_neighbours_Å": {"Ca–Mg": 3.42, "Ba–Mg": 3.8, "Ca–Ca": 3.84}, "neighbours": {"Ba": "4 Mg at 3.80 Å, 5 Ca (1 at 3.97 and 4 at 4.28 Å) and 4 Ba at 4.25 Å", "Ca1": "4 Mg at 3.42 Å, 4 Ca at 3.84 Å and 1 Ba at 3.97 Å", "Ca2": "8 Ca (4 at 3.84 and 4 at 4.25 Å), 1 Mg at 4.02 Å and 4 Ba at 4.28 Å", "Mg": "5 Ca (4 at 3.42 and 1 at 4.02 Å) and 4 Ba at 3.80 Å"}, "lowest_mixture_of_other_formulas": [{"formula": "CaMg2", "space_group": "P6_3/mmc", "share_of_atoms": 0.375, "formation_energy_eV_per_atom": -0.131, "structure_is_from": "the Materials Project"}, {"formula": "Ca", "share_of_atoms": 0.375}, {"formula": "Ba", "share_of_atoms": 0.25}], "energy_above_that_mixture_meV_per_atom": 31}, "notes_on_the_results": {"notes": ["The relaxed crystal is itself among the listed phases, one from Alexandria.", "No moments survive from a start with parallel spins."]}, "run_times": {"relaxation_and_ground_state": ["The learned potential PET-MAD, first guess at the structure, which DFT may not use (4 atoms): 9 s on 4 vCPUs (AMD EPYC).", "r²SCAN single point, 3 runs (4 atoms): from 7 s (192 k-points, light settings) to 16 s (64 k-points, spin-polarised) on 4 vCPUs (AMD EPYC), summing to 38 s.", "r²SCAN relaxation (4 atoms, 256 k-points, 9 steps): 17 s on 4 vCPUs (AMD EPYC).", "r²SCAN relaxation (4 atoms, 1,210 k-points, 8 steps): 24 s on 16 vCPUs (AMD EPYC).", "r²SCAN single point with band energies (4 atoms, 294 k-points, bands at 144 k-points): 16 s on 4 vCPUs (AMD EPYC).", "Together these used 12 vCPU-minutes."]}}